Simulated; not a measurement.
{"formula": "SrLa2Cu2", "space_group": "P4/mbm", "property": "orbital make-up of the electronic states", "method": {"name": "r²SCAN, with Löwdin's projections of the states", "program": "our DFT code", "known_error": "In our tests on 61 crystals, our DFT code and VASP agreed within 0.05 eV on a centre and 1 point on a share nine times in ten, but another choice of orbitals often changes a share by 10 to 60% of itself, and typically moves a centre by 0.1 eV, or by 0.3 for an early metal's d and 0.7 for a metal's p."}, "notes": ["Our DFT code projects the states on free atoms' orbitals, made orthogonal by Löwdin's method, and our own script averages over energy, so counts and shares are approximate.", "A shell's centre is the mean energy of the middle 80% of its filled states, over all its element's atoms, and its marks are the means around their 10% and 90% points. Its count includes its share of the bonds, so a formally empty shell has one too.", "Energies are from the Fermi level, and states are counted down to −12 eV, or −17 for La 5d. A shell may have gaps between its marks, so its centre is a mean and needn't be a level. Weight in a distant band can pull a mark far out, and the centre too.", "Densities of states are of both spins, and are converged to about 5%, except beside narrow peaks and in dips. Those at the Fermi level are averaged over about 0.1 eV, so beside a steep edge they take in its tail.", "The rest of the states lies in shells that aren't named, such as most elements' outer s, or in no orbital, as between the atoms. Most metals' empty p shells aren't projected on, so their neighbours' counts and shares take in part of that weight.", "The empty d shell of Sr is projected on for the shares, and not for the counts.", "The d shells of Sr and La are wide enough to take in part of the neighbours' states, so their weight in the filled states and at the Fermi level can be too high.", "The f shell of La is empty in the free atom, so its count is mixed in from other states, and its weight in the filled states and at the Fermi level depends much on the projection."], "values": {"filled_shells": {"La 5d": {"electrons_per_atom": 2.6, "centre_eV": -1.45, "lower_mark_eV": -3.6, "upper_mark_eV": -0.2}, "La 4f": {"electrons_per_atom": 0.1, "centre_eV": -1.43, "lower_mark_eV": -3.4, "upper_mark_eV": -0.1}, "Cu 3d": {"electrons_per_atom": 9.7, "centre_eV": -3.14, "lower_mark_eV": -3.4, "upper_mark_eV": -2.7}}, "states_at_the_fermi_level_per_eV_per_atom": 0.98, "mean_states_per_eV_per_atom_in_ranges_from_the_fermi_level": {"−1.5 to 0 eV": 0.7, "−0.3 to 0 eV": 0.96, "0 to 0.3 eV": 1.05, "0 to 1.5 eV": 1.42}, "shares_at_the_fermi_level_percent": {"La 5d": 57, "Sr 4d": 18, "La 4f": 6, "Cu 3d": 3, "the rest": 17}, "states_at_the_fermi_level_per_eV_per_atom_of_its_element": {"Sr 4d": 0.87, "La 5d": 1.4, "La 4f": 0.14, "Cu 3d": 0.065}}, "structure": {"cell": {"a": 8.446, "c": 4.013}, "sites": [["Sr", "2a", 0, 0, 0], ["La", "4h", 0.1529, 0.6529, 0.5], ["Cu", "4g", 0.3845, 0.8845, 0]], "relaxed_in": "r²SCAN", "starting_structure": "a calculated one from the Alexandria database"}, "ground_state": {"method": "r²SCAN", "program": "our DFT code", "energy_above_hull_meV_per_atom": 122, "magnetic_order": "none"}, "notes_on_the_results": {"notes": ["Within 1.5 eV of the Fermi level the density of states, per eV and atom and averaged over about 0.1 eV, is highest (2.12) at +1.15 eV. Within 1.5 eV of the Fermi level it is lowest (0.34) at −0.95 eV."]}, "run_times": {"this_property": ["Our DFT code, r²SCAN single point with density of states, 2 runs (10 atoms, 225 k-points, 1,024-point k-mesh for the density of states): 52 to 53 s each on 16 vCPUs (Intel Xeon).", "Of these, the runs added for the analysis of the shells (methods run: r²SCAN) used 14 vCPU-minutes.", "Of these, the runs added for the analysis of the Fermi level (methods run: r²SCAN) used 14 vCPU-minutes.", "A calculation may also rest on runs that weren't added for it."]}}